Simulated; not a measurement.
{"series": "Pb through sheets with no defect", "what_changes": "the sheet", "about": "These values are gathered from the members' own records, and the series may have further members that aren't given here. A pair of members is compared in the methods that have both. The methods disagree on it if two put it in opposite orders, each by more than any stated margin, and it's otherwise too close to tell if one is within that margin. Signs are counted likewise. A percentage is null where the mean size is within the margin. Agreement between methods doesn't show that they're right.", "quantities": [{"quantity": "the barrier for one neutral atom to pass through, from where it lands on the upper face (0 where it falls into the opening; a low one can hide a deep trap, as it leaves out the energy to get away), in eV", "methods_and_checks": ["Plane-wave PAW DFT in our DFT code, on a neutral, free-standing sheet. r²SCAN+rVV10 (in TaS₂ and NbS₂, rev-vdW-DF2) relaxed the minima and paths, which the learned potential PET-MAD-S 1.6 proposed, and the other functionals are single points at its structures. The barriers are unchecked, as we found no measured one for a metal's passage through a known opening. Against related measurements, mostly on supported sheets or bulk crystals, r²SCAN+rVV10 missed two of our marks. Taking a top under the free atom's energy plus 0.3 eV as passable, it gave 4 of 5 reported outcomes (3 of them inferred with DFT's help), but not the only one that was blocked, Au at bilayer silica. For K on graphene it gave a binding 46% (0.46 eV) stronger, and a height just over 7% lower, than those on graphite, against marks of 25% and 7%. It met our marks on 6 bond lengths in graphene's holes (1.2% off on average; 4 are EXAFS fits of N-doped carbon powders) and on adatoms' sites and magnetism (5 of 6 right, but not Co's site). The search can miss a lower path or minimum. A second one, with other random starts and twice the effort, moved 5 of 58 random cases' barriers by over 0.1 eV: one down by 0.4 eV (53%), and four up by 8 to 14%. Another learned potential led DFT to a barrier over 0.1 eV lower in 2 of 27 (by 4 to 5%), and to such a deeper minimum in 1 of 28 (by 7% of its binding). Cells about twice as large moved 10 barriers by 0.05 eV on average (1.5% of their mean, but 45% of the smallest), and their binding energies by up to 7%, though the cases that depend most on the k-mesh weren't among them. In 4 cases VASP, on the same structures, differed by up to 0.02 eV in the barrier (at most 8%) and up to 0.13 eV in the binding energy (29% of that one)."], "members": [{"member": "graphene", "r²SCAN+rVV10": 13.05, "HSE06+rVV10": 13.3, "rev-vdW-DF2": 12.59, "RPBE": 12.48}, {"member": "hexagonal bilayer SiO₂", "r²SCAN+rVV10": 1.92, "HSE06+rVV10": 1.92, "rev-vdW-DF2": 1.97, "RPBE": 2.71}, {"member": "monolayer 1H-MoSe₂", "note": "In r²SCAN+rVV10 the cell's moment is 2 μB at the upper landing and 0 at the top, so the barrier assumes that the spin changes freely on the way.", "r²SCAN+rVV10": 5.53, "HSE06+rVV10": 4.88, "rev-vdW-DF2": 5.38, "RPBE": 5.87}, {"member": "monolayer 1H-MoS₂", "note": "In r²SCAN+rVV10 the cell's moment is 2 μB at the upper landing and 0 at the top, so the barrier assumes that the spin changes freely on the way.", "r²SCAN+rVV10": 7.11, "HSE06+rVV10": 6.46, "rev-vdW-DF2": 6.93, "RPBE": 7.41}, {"member": "monolayer 1H-MoTe₂", "r²SCAN+rVV10": 3.58, "HSE06+rVV10": 2.82, "rev-vdW-DF2": 3.65, "RPBE": 4.05}, {"member": "monolayer 1H-NbS₂", "rev-vdW-DF2": 5.84, "r²SCAN+rVV10": 6.15, "RPBE": 5.86}, {"member": "monolayer 1H-TaS₂", "rev-vdW-DF2": 6.4, "r²SCAN+rVV10": 6.68, "RPBE": 6.47}, {"member": "monolayer 1H-WSe₂", "note": "In r²SCAN+rVV10 the cell's moment is 2 μB at the upper landing and 0 at the top, so the barrier assumes that the spin changes freely on the way.", "r²SCAN+rVV10": 6.45, "HSE06+rVV10": 6.09, "rev-vdW-DF2": 6.22, "RPBE": 6.76}, {"member": "monolayer 1H-WS₂", "note": "In r²SCAN+rVV10 the cell's moment is 2 μB at the upper landing and 0 at the top, so the barrier assumes that the spin changes freely on the way.", "r²SCAN+rVV10": 8.29, "HSE06+rVV10": 7.87, "rev-vdW-DF2": 8.11, "RPBE": 8.69}, {"member": "monolayer 1T-HfSe₂", "note": "In r²SCAN+rVV10 the cell's moment is 2 μB at the upper landing and 0 at the top, so the barrier assumes that the spin changes freely on the way. The finer k-mesh moved r²SCAN+rVV10's binding energy from 2.13 to 1.85 eV, so it probably depends on the cell's size too. On that mesh the guest leaves a band partly filled, which at this coverage costs an energy that a lone atom wouldn't pay. The finer k-mesh moved r²SCAN+rVV10's barrier from 3.56 to 4.09 eV, so it probably depends on the cell's size too. On that mesh the guest leaves a band partly filled, which at this coverage costs an energy that a lone atom wouldn't pay.", "r²SCAN+rVV10": 4.09, "HSE06+rVV10": 4.0, "rev-vdW-DF2": 3.77, "RPBE": 3.84}, {"member": "monolayer 1T-HfS₂", "note": "In r²SCAN+rVV10 the cell's moment is 2 μB at the upper landing and 0 at the top, so the barrier assumes that the spin changes freely on the way. The finer k-mesh moved r²SCAN+rVV10's barrier from 4.74 to 5.01 eV, so it probably depends on the cell's size too. On that mesh the guest leaves a band partly filled, which at this coverage costs an energy that a lone atom wouldn't pay.", "r²SCAN+rVV10": 5.01, "HSE06+rVV10": 4.82, "rev-vdW-DF2": 4.73, "RPBE": 4.81}, {"member": "monolayer 1T-PtSe₂", "note": "The finer k-mesh moved r²SCAN+rVV10's binding energy from 2.06 to 1.79 eV, so it probably depends on the cell's size too.", "r²SCAN+rVV10": 2.66, "HSE06+rVV10": 2.83, "rev-vdW-DF2": 2.32, "RPBE": 2.15}, {"member": "monolayer 1T-PtS₂", "note": "The finer k-mesh moved r²SCAN+rVV10's binding energy from 2.07 to 1.62 eV, so it probably depends on the cell's size too. On that mesh the guest leaves a band partly filled, which at this coverage costs an energy that a lone atom wouldn't pay.", "r²SCAN+rVV10": 3.63, "HSE06+rVV10": 3.65, "rev-vdW-DF2": 3.44, "RPBE": 3.53}, {"member": "monolayer 1T-SnS₂", "note": "The highest hop stays outside the sheet, on one face, so the crossing itself is easier than the barrier. The finer k-mesh moved r²SCAN+rVV10's binding energy from 2.75 to 2.23 eV, so it probably depends on the cell's size too. On that mesh the guest leaves a band partly filled, which at this coverage costs an energy that a lone atom wouldn't pay. The finer k-mesh moved r²SCAN+rVV10's barrier from 2.38 to 1.96 eV, so it probably depends on the cell's size too. On that mesh the guest leaves a band partly filled, which at this coverage costs an energy that a lone atom wouldn't pay.", "r²SCAN+rVV10": 1.96, "HSE06+rVV10": 1.89, "rev-vdW-DF2": 1.84, "RPBE": 1.57}, {"member": "monolayer 1T-TiS₂", "r²SCAN+rVV10": 5.05, "HSE06+rVV10": 4.85, "rev-vdW-DF2": 4.74, "RPBE": 4.61}, {"member": "monolayer 1T-ZrS₂", "note": "In r²SCAN+rVV10 the cell's moment is 2 μB at the upper landing and 0 at the top, so the barrier assumes that the spin changes freely on the way. The finer k-mesh moved r²SCAN+rVV10's binding energy from 2.60 to 2.33 eV, so it probably depends on the cell's size too. On that mesh the guest leaves a band partly filled, which at this coverage costs an energy that a lone atom wouldn't pay. The finer k-mesh moved r²SCAN+rVV10's barrier from 4.29 to 4.59 eV, so it probably depends on the cell's size too. On that mesh the guest leaves a band partly filled, which at this coverage costs an energy that a lone atom wouldn't pay.", "r²SCAN+rVV10": 4.59, "HSE06+rVV10": 4.4, "rev-vdW-DF2": 4.32, "RPBE": 4.27}, {"member": "monolayer GaS", "note": "In r²SCAN+rVV10 the cell's moment is 2 μB at the upper landing and 0 at the top, so the barrier assumes that the spin changes freely on the way.", "r²SCAN+rVV10": 2.97, "HSE06+rVV10": 2.71, "rev-vdW-DF2": 2.72, "RPBE": 3.14}, {"member": "monolayer GaSe", "note": "The top is a crossing of two electronic states, and not a smooth saddle. Other functionals would put that crossing elsewhere, so their single points there are probably too low.", "r²SCAN+rVV10": 1.76, "HSE06+rVV10": 1.68, "rev-vdW-DF2": 1.65, "RPBE": 1.88}, {"member": "monolayer InSe", "r²SCAN+rVV10": 1.55, "HSE06+rVV10": 1.47, "rev-vdW-DF2": 1.6, "RPBE": 1.94}, {"member": "monolayer h-BN", "note": "In r²SCAN+rVV10 the cell's moment is 2 μB at the upper landing and 0 at the top, so the barrier assumes that the spin changes freely on the way.", "r²SCAN+rVV10": 10.75, "HSE06+rVV10": 10.95, "rev-vdW-DF2": 10.08, "RPBE": 9.82}], "agreement": {"margin": 0.1, "all methods": {"on_each_member's_sign": {"agree": 20, "disagree": 0}, "on_each_pair's_order": {"agree": 176, "disagree": 7, "too_close_to_tell": 7}}, "rev-vdW-DF2 against r²SCAN+rVV10": {"on_each_member's_sign": {"agree": 20, "disagree": 0}, "on_each_pair's_order": {"agree": 186, "disagree": 0, "too_close_to_tell": 4}, "mean_difference": -0.224, "mean_absolute_difference_as_percent_of_the_mean_size": 4.7, "mean_absolute_difference_in_changes_between_members_as_percent_of_their_mean_size": 5.7}, "RPBE against r²SCAN+rVV10": {"on_each_member's_sign": {"agree": 20, "disagree": 0}, "on_each_pair's_order": {"agree": 180, "disagree": 5, "too_close_to_tell": 5}, "mean_difference": -0.046, "mean_absolute_difference_as_percent_of_the_mean_size": 7.3, "mean_absolute_difference_in_changes_between_members_as_percent_of_their_mean_size": 15.0}, "HSE06+rVV10 against r²SCAN+rVV10": {"on_each_member's_sign": {"agree": 18, "disagree": 0}, "on_each_pair's_order": {"agree": 146, "disagree": 1, "too_close_to_tell": 6}, "mean_difference": -0.187, "mean_absolute_difference_as_percent_of_the_mean_size": 5.2, "mean_absolute_difference_in_changes_between_members_as_percent_of_their_mean_size": 9.6}}}, {"quantity": "the atom's binding energy in the deepest minimum that was found at the opening with the sheet's atoms in their places, from the free atom (positive where it binds), in eV", "methods_and_checks": ["Plane-wave PAW DFT in our DFT code, on a neutral, free-standing sheet. r²SCAN+rVV10 (in TaS₂ and NbS₂, rev-vdW-DF2) relaxed the minima and paths, which the learned potential PET-MAD-S 1.6 proposed, and the other functionals are single points at its structures. The barriers are unchecked, as we found no measured one for a metal's passage through a known opening. Against related measurements, mostly on supported sheets or bulk crystals, r²SCAN+rVV10 missed two of our marks. Taking a top under the free atom's energy plus 0.3 eV as passable, it gave 4 of 5 reported outcomes (3 of them inferred with DFT's help), but not the only one that was blocked, Au at bilayer silica. For K on graphene it gave a binding 46% (0.46 eV) stronger, and a height just over 7% lower, than those on graphite, against marks of 25% and 7%. It met our marks on 6 bond lengths in graphene's holes (1.2% off on average; 4 are EXAFS fits of N-doped carbon powders) and on adatoms' sites and magnetism (5 of 6 right, but not Co's site). The search can miss a lower path or minimum. A second one, with other random starts and twice the effort, moved 5 of 58 random cases' barriers by over 0.1 eV: one down by 0.4 eV (53%), and four up by 8 to 14%. Another learned potential led DFT to a barrier over 0.1 eV lower in 2 of 27 (by 4 to 5%), and to such a deeper minimum in 1 of 28 (by 7% of its binding). Cells about twice as large moved 10 barriers by 0.05 eV on average (1.5% of their mean, but 45% of the smallest), and their binding energies by up to 7%, though the cases that depend most on the k-mesh weren't among them. In 4 cases VASP, on the same structures, differed by up to 0.02 eV in the barrier (at most 8%) and up to 0.13 eV in the binding energy (29% of that one)."], "members": [{"member": "graphene", "r²SCAN+rVV10": 0.47, "HSE06+rVV10": 0.46, "rev-vdW-DF2": 0.47, "RPBE": -0.03}, {"member": "hexagonal bilayer SiO₂", "r²SCAN+rVV10": 0.32, "HSE06+rVV10": 0.28, "rev-vdW-DF2": 0.25, "RPBE": -0.07}, {"member": "monolayer 1H-MoSe₂", "r²SCAN+rVV10": 1.05, "HSE06+rVV10": 1.07, "rev-vdW-DF2": 1.08, "RPBE": 0.55}, {"member": "monolayer 1H-MoS₂", "r²SCAN+rVV10": 1.11, "HSE06+rVV10": 1.11, "rev-vdW-DF2": 1.16, "RPBE": 0.59}, {"member": "monolayer 1H-MoTe₂", "r²SCAN+rVV10": 1.13, "HSE06+rVV10": 1.19, "rev-vdW-DF2": 1.14, "RPBE": 0.66}, {"member": "monolayer 1H-NbS₂", "rev-vdW-DF2": 4.14, "RPBE": 3.34}, {"member": "monolayer 1H-TaS₂", "rev-vdW-DF2": 3.78, "RPBE": 3.0}, {"member": "monolayer 1H-WSe₂", "r²SCAN+rVV10": 0.92, "HSE06+rVV10": 0.95, "rev-vdW-DF2": 0.94, "RPBE": 0.42}, {"member": "monolayer 1H-WS₂", "r²SCAN+rVV10": 0.95, "HSE06+rVV10": 0.94, "rev-vdW-DF2": 0.99, "RPBE": 0.43}, {"member": "monolayer 1T-HfSe₂", "note": "The finer k-mesh moved r²SCAN+rVV10's binding energy from 2.13 to 1.85 eV, so it probably depends on the cell's size too. On that mesh the guest leaves a band partly filled, which at this coverage costs an energy that a lone atom wouldn't pay. The finer k-mesh moved r²SCAN+rVV10's barrier from 3.56 to 4.09 eV, so it probably depends on the cell's size too. On that mesh the guest leaves a band partly filled, which at this coverage costs an energy that a lone atom wouldn't pay.", "r²SCAN+rVV10": 1.85, "HSE06+rVV10": 1.9, "rev-vdW-DF2": 2.18, "RPBE": 1.55}, {"member": "monolayer 1T-HfS₂", "note": "The finer k-mesh moved r²SCAN+rVV10's barrier from 4.74 to 5.01 eV, so it probably depends on the cell's size too. On that mesh the guest leaves a band partly filled, which at this coverage costs an energy that a lone atom wouldn't pay.", "r²SCAN+rVV10": 1.84, "HSE06+rVV10": 1.81, "rev-vdW-DF2": 2.17, "RPBE": 1.51}, {"member": "monolayer 1T-PtSe₂", "note": "The finer k-mesh moved r²SCAN+rVV10's binding energy from 2.06 to 1.79 eV, so it probably depends on the cell's size too.", "r²SCAN+rVV10": 1.79, "HSE06+rVV10": 1.98, "rev-vdW-DF2": 1.85, "RPBE": 1.1}, {"member": "monolayer 1T-PtS₂", "note": "The finer k-mesh moved r²SCAN+rVV10's binding energy from 2.07 to 1.62 eV, so it probably depends on the cell's size too. On that mesh the guest leaves a band partly filled, which at this coverage costs an energy that a lone atom wouldn't pay.", "r²SCAN+rVV10": 1.62, "HSE06+rVV10": 1.55, "rev-vdW-DF2": 1.73, "RPBE": 1.05}, {"member": "monolayer 1T-SnS₂", "note": "The finer k-mesh moved r²SCAN+rVV10's binding energy from 2.75 to 2.23 eV, so it probably depends on the cell's size too. On that mesh the guest leaves a band partly filled, which at this coverage costs an energy that a lone atom wouldn't pay. The finer k-mesh moved r²SCAN+rVV10's barrier from 2.38 to 1.96 eV, so it probably depends on the cell's size too. On that mesh the guest leaves a band partly filled, which at this coverage costs an energy that a lone atom wouldn't pay.", "r²SCAN+rVV10": 2.23, "HSE06+rVV10": 2.19, "rev-vdW-DF2": 2.65, "RPBE": 1.84}, {"member": "monolayer 1T-TiS₂", "r²SCAN+rVV10": 3.29, "HSE06+rVV10": 3.01, "rev-vdW-DF2": 3.4, "RPBE": 2.76}, {"member": "monolayer 1T-ZrS₂", "note": "The finer k-mesh moved r²SCAN+rVV10's binding energy from 2.60 to 2.33 eV, so it probably depends on the cell's size too. On that mesh the guest leaves a band partly filled, which at this coverage costs an energy that a lone atom wouldn't pay. The finer k-mesh moved r²SCAN+rVV10's barrier from 4.29 to 4.59 eV, so it probably depends on the cell's size too. On that mesh the guest leaves a band partly filled, which at this coverage costs an energy that a lone atom wouldn't pay.", "r²SCAN+rVV10": 2.33, "HSE06+rVV10": 2.24, "rev-vdW-DF2": 2.59, "RPBE": 1.99}, {"member": "monolayer GaS", "r²SCAN+rVV10": 0.76, "HSE06+rVV10": 0.75, "rev-vdW-DF2": 0.81, "RPBE": 0.32}, {"member": "monolayer GaSe", "note": "The top is a crossing of two electronic states, and not a smooth saddle. Other functionals would put that crossing elsewhere, so their single points there are probably too low.", "r²SCAN+rVV10": 0.78, "HSE06+rVV10": 0.8, "rev-vdW-DF2": 0.86, "RPBE": 0.37}, {"member": "monolayer InSe", "r²SCAN+rVV10": 1.15, "HSE06+rVV10": 1.25, "rev-vdW-DF2": 1.46, "RPBE": 0.85}, {"member": "monolayer h-BN", "r²SCAN+rVV10": 0.53, "HSE06+rVV10": 0.51, "rev-vdW-DF2": 0.49, "RPBE": 0.02}]}]}